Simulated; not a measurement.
{"formula": "Sr2Rh3AuBi4", "space_group": "P-4m2", "property": "band gap", "method": {"name": "HSE06, without phonons or spin–orbit coupling", "program": "dft", "known_error": "In our tests HSE06 closed several narrow gaps, of up to 0.3 eV, and an optical one of 0.75 eV. A zero can also be false where the real crystal has a lower symmetry."}, "structure": {"cell": {"a": 4.836, "c": 10.541}, "sites": [["Sr", "2g", 0, 0.5, 0.2447], ["Rh", "1a", 0, 0, 0], ["Rh", "2g", 0, 0.5, 0.617], ["Au", "1b", 0.5, 0.5, 0], ["Bi", "1c", 0.5, 0.5, 0.5], ["Bi", "1d", 0, 0, 0.5], ["Bi", "2g", 0, 0.5, 0.8676]], "relaxed_in": "r²SCAN+rVV10", "starting_structure": "a calculated one from the Alexandria database"}, "values": {"band_gap_eV": 0.0, "band_gap_with_spin_orbit_eV": null}, "ground_state": {"method": "r²SCAN+rVV10", "program": "dft", "energy_above_hull_meV_per_atom": 92, "band_gap_eV": 0.0, "band_gap_with_spin_orbit_eV": 0.0, "magnetic_order": "none"}, "notes_on_the_results": {"notes": ["HSE06 with spin–orbit coupling wasn't run, since so plain a metal would have no gap with it either."]}, "run_times": {"this_property": ["HSE06 single point with band energies (10 atoms, 64 k-points, bands at 4 k-points): 64 s on 16 vCPUs (Intel Xeon)."]}}